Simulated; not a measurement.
{"formula": "BaGa2Sb2O7", "space_group": "R32", "property": "Raman spectrum", "method": {"name": "harmonic modes at Γ, from force constants, Born charges and Raman tensors by perturbation theory in r²SCAN, with Placzek's formula for a powder's areas at 532 nm and 300 K, off resonance", "program": "The DFT code, with our own scripts for the modes, their symmetries and their areas", "known_error": "In our tests on 40 insulators, half of 110 measured Raman lines were met within 1.4%, and nine in ten within 7%; the line of largest area was the one that is measured strongest in 8 of 10 crystals (whose spectra we took from memory), and no efficiency was set against a measured one."}, "notes": ["Strongest means of largest area. Widths aren't calculated, and a narrow line may stand taller.", "Only a few kinds of bond are examined in naming a mode's motion, so it may also stretch others.", "Stability away from Γ wasn't calculated.", "The values leave out spin–orbit coupling.", "The remaining notes are on the crystal's structure and ground state.", "The gap in r²SCAN is typically 20 to 30% too narrow, by our tests."], "caution": "Some of these results are doubtful; see the notes after them.", "structure": {"cell": {"a": 5.519, "c": 24.686}, "sites": [["Ba", "3a", 0, 0, 0], ["Ga", "6c", 0, 0, 0.4275], ["Sb", "6c", 0, 0, 0.2226], ["O", "3b", 0, 0, 0.5], ["O", "18f", 0.0091, 0.6052, 0.9324]], "relaxed_in": "r²SCAN", "starting_structure": "a calculated one, made by putting other elements into a structure from the Materials Project or the Crystallography Open Database and relaxing it with the learned potential PET-OMat"}, "values": {"lines_allowed_by_symmetry": 16, "strongest_line_cm-1": 583, "strongest_line_percent_of_area": 27, "strongest_line_efficiency_1e-9_per_cm_per_sr": 130, "total_efficiency_1e-9_per_cm_per_sr": 490, "lines": [{"frequency_cm-1": 31, "symmetry": "E", "area_percent_of_strongest": null, "kinetic_energy_and_motion": "O 67%, Sb 19%"}, {"frequency_cm-1": 52, "symmetry": "E", "area_percent_of_strongest": 26, "kinetic_energy_and_motion": "Sb 52%, O 38%"}, {"frequency_cm-1": 89, "symmetry": "E", "area_percent_of_strongest": 23, "kinetic_energy_and_motion": "Ba 76%"}, {"frequency_cm-1": 113, "symmetry": "A1", "area_percent_of_strongest": 50, "kinetic_energy_and_motion": "Sb 82%, O 18%"}, {"frequency_cm-1": 181, "symmetry": "E", "area_percent_of_strongest": 2, "kinetic_energy_and_motion": "O 55%, Ga 24%, Sb 21%"}, {"frequency_cm-1": 194, "symmetry": "E", "area_percent_of_strongest": 21, "kinetic_energy_and_motion": "O 59%, Sb 21%, Ga 18%"}, {"frequency_cm-1": 218, "symmetry": "A1", "area_percent_of_strongest": 5, "kinetic_energy_and_motion": "O 93%"}, {"frequency_cm-1": 262, "symmetry": "E", "area_percent_of_strongest": 2, "kinetic_energy_and_motion": "O 51%, Ga 39%"}, {"frequency_cm-1": 268, "symmetry": "E", "area_percent_of_strongest": 4, "kinetic_energy_and_motion": "O 59%, Ga 33%"}, {"frequency_cm-1": 289, "symmetry": "A1", "area_percent_of_strongest": 56, "kinetic_energy_and_motion": "Ga 88%"}, {"frequency_cm-1": 502, "symmetry": "E", "area_percent_of_strongest": 29, "kinetic_energy_and_motion": "O 81%"}, {"frequency_cm-1": 513, "symmetry": "E", "area_percent_of_strongest": 10, "kinetic_energy_and_motion": "O 81%"}, {"frequency_cm-1": 583, "symmetry": "A1", "area_percent_of_strongest": 100, "kinetic_energy_and_motion": "O 83%"}, {"frequency_cm-1": 627, "symmetry": "E", "area_percent_of_strongest": 7, "kinetic_energy_and_motion": "O 91%; stretches Ga–O"}, {"frequency_cm-1": 628, "symmetry": "E", "area_percent_of_strongest": 1, "kinetic_energy_and_motion": "O 91%; stretches Ga–O"}, {"frequency_cm-1": 741, "symmetry": "A1", "area_percent_of_strongest": 30, "kinetic_energy_and_motion": "O 96%; stretches Ga–O"}], "optical_modes_by_where_symmetry_allows_them": {"Raman": "5A1", "infrared": "6A2", "Raman and infrared": "11E"}, "mean_electronic_permittivity": 3.37}, "ground_state": {"method": "r²SCAN", "program": "dft", "energy_above_hull_meV_per_atom": 9, "magnetic_order": "none"}, "notes_on_the_results": {"notes": ["Its lines under 50 cm⁻¹ aren't counted among the strongest, in the shares or in the efficiencies. They lie close to the laser's own line, and their areas go nearly as the inverse square of an unsure frequency. As calculated, and in percent of the strongest line above 50 cm⁻¹, the area is 9 at 31 cm⁻¹.", "In the vibration at 583 cm⁻¹, with the largest move of an atom taken as 0.1 Å, the first-order changes of length include −0.03 to +0.07 Å for Ga–O (1.79 to 1.85 Å long, and changing most at 1.85), +0.05 Å for Sb–O (1.96 Å long) and −0.08 Å for Ba–O (2.76 Å long).", "For the three strongest lines above 50 cm⁻¹, the sites with at least 15% of the kinetic energy are: O2 (83%) in the A1 line at 583 cm⁻¹; Ga (88%) in the A1 line at 289 cm⁻¹; Sb (82%) and O2 (18%) in the A1 line at 113 cm⁻¹. An element's sites are numbered in the structure's order.", "The polar mode at 31 cm⁻¹ is so soft that a small error in the forces would move it far.", "Polar modes are given at their transverse frequencies, with only the Raman area that is scattered within about 15 cm⁻¹ of those. Their longitudinal and oblique waves scatter at other frequencies, up to 921 cm⁻¹, and are left out of the lines, the total and the shares."]}, "run_times": {"this_property": ["r²SCAN DFPT Γ-point phonons, permittivity and Born charges with their ground state (12 atoms, 49 k-points, further k-points of its own for the field's response): 22 s on 16 vCPUs (AMD EPYC).", "r²SCAN DFPT Raman tensors and χ⁽²⁾ with their ground state (12 atoms, 3×3×3 k-mesh, 4×4×4 k-mesh for the density and further k-points of its own for the field's response): 30 s on 16 vCPUs (AMD EPYC).", "Together these used 14 vCPU-minutes."]}}